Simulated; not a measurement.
{"formula": "K2MnInBr6", "space_group": "P-1", "property": "orbital make-up of the electronic states", "method": {"name": "r²SCAN+U+rVV10 (U = 1.7 eV on Mn), with Löwdin's projections of the states", "program": "our DFT code", "known_error": "In our tests on eleven compounds of Cr to Ni, VASP's U, which acts on other orbitals than our DFT code's, gave the d states 1 to 9 points more of the valence edge, in one made the lowest empty state another band's, and moved the d states' centre up by up to 0.4 eV and the anion's p down by up to 0.6 in the five where those were compared, while another choice of orbitals often changes a share by 10 to 60% of itself."}, "notes": ["Our DFT code projects the states on free atoms' orbitals, made orthogonal by Löwdin's method, and our own script averages over energy, so counts and shares are approximate.", "A shell's centre is the mean energy of the middle 80% of its filled states, over all its element's atoms, and its marks are the means around their 10% and 90% points. Its count includes its share of the bonds, so a formally empty shell has one too.", "Energies are from the valence-band top, and states are counted down to −12 eV, or −17 for K 3p, In 5s, In 5p and Br 4p. A shell may have gaps between its marks, so its centre is a mean and needn't be a level. Weight in a distant band can pull a mark far out, and the centre too.", "The U lowers the filled states of the shell that it acts on and raises the empty ones, so these figures depend on its size.", "The shares of the highest filled and the lowest empty state are means over any states that are degenerate with them. Those within 0.3 eV can differ, since a flatter band nearby can outweigh that state.", "The rest of the states lies in shells that aren't named, such as most elements' outer s, or in no orbital, as between the atoms. Most metals' empty p shells aren't projected on, so their neighbours' counts and shares take in part of that weight.", "These states are calculated without spin–orbit coupling, which would split Br 4p and In 5p.", "The remaining notes are on the crystal's structure and ground state.", "In our tests on five chlorides and bromides, the gap in r²SCAN with a U was up to 1.5 eV too narrow.", "r²SCAN+U+rVV10 can choose the wrong magnetic order, or give one to a crystal that really has none."], "caution": "The crystal's structure or ground state is in some doubt; see the notes after the results.", "values": {"filled_shells": {"K 3p": {"electrons_per_atom": 6.0, "centre_eV": -13.49, "lower_mark_eV": -13.6, "upper_mark_eV": -13.4}, "Mn 3d": {"electrons_per_atom": 5.2, "centre_eV": -4.42, "lower_mark_eV": -5.1, "upper_mark_eV": -2.3}, "In 5s": {"electrons_per_atom": 1.4, "centre_eV": -3.93, "lower_mark_eV": -8.9, "upper_mark_eV": -0.2}, "In 5p": {"electrons_per_atom": 1.2, "centre_eV": null, "lower_mark_eV": null, "upper_mark_eV": -2.6}, "Br 4p": {"electrons_per_atom": 5.6, "centre_eV": -2.92, "lower_mark_eV": -4.7, "upper_mark_eV": -1.9}}, "shares_within_0.3_eV_of_the_valence_band_top_percent": {"Br 4p": 48, "In 5s": 43, "Mn 3d": 3, "the rest": 5}, "shares_within_0.3_eV_of_the_conduction_band_bottom_percent": {"In 5s": 43, "Br 4p": 38, "Mn 3d": 2, "In 5p": 1, "the rest": 16}, "shares_of_the_highest_filled_state_percent": {"Br 4p": 49, "In 5s": 44, "Mn 3d": 4, "the rest": 3}, "shares_of_the_lowest_empty_state_percent": {"In 5s": 41, "Br 4p": 37, "In 5p": 1, "Mn 3d": 1, "the rest": 21}}, "structure": {"cell": {"a": 7.283, "b": 13.201, "c": 13.461, "alpha": 74.01, "beta": 89.45, "gamma": 88.53}, "sites": [["K", "2i", 0.0133, 0.164, 0.5793], ["K", "2i", 0.0377, 0.677, 0.0726], ["K", "2i", 0.4552, 0.4045, 0.3249], ["K", "2i", 0.4604, 0.9339, 0.8406], ["Mn", "2i", 0.0132, 0.7405, 0.7534], ["Mn", "2i", 0.458, 0.2557, 0.7463], ["In", "1a", 0, 0, 0], ["In", "1e", 0.5, 0.5, 0], ["In", "1f", 0.5, 0, 0.5], ["In", "1g", 0, 0.5, 0.5], ["Br", "2i", 0.1063, 0.1374, 0.1406], ["Br", "2i", 0.1105, 0.6374, 0.6078], ["Br", "2i", 0.1488, 0.4241, 0.1387], ["Br", "2i", 0.1718, 0.1443, 0.8], ["Br", "2i", 0.1851, 0.6181, 0.3361], ["Br", "2i", 0.2006, 0.9289, 0.6115], ["Br", "2i", 0.2968, 0.1652, 0.3834], ["Br", "2i", 0.3072, 0.3788, 0.5586], ["Br", "2i", 0.3249, 0.703, 0.8452], ["Br", "2i", 0.3462, 0.8538, 0.0979], ["Br", "2i", 0.3617, 0.3989, 0.8304], ["Br", "2i", 0.4162, 0.8801, 0.3701]], "relaxed_in": "r²SCAN+U+rVV10 (U = 1.7 eV on Mn)", "starting_structure": "a calculated one from the Alexandria database"}, "ground_state": {"method": "r²SCAN+U+rVV10", "program": "our DFT code", "energy_above_hull_meV_per_atom": 59, "magnetic_order": "antiferromagnetic", "kind_of_order_is_decided_in_this_method": false}, "notes_on_the_results": {"notes": ["Part of In 5p lies far down, among the s bands, which pull its lower mark down to −15.5 eV, and can pull its centre too, which comes out at −7.06 eV, so neither is given as a value.", "The highest energy at which K 3p holds most of the states is −13.33 eV, and the next band begins 6.40 eV above that.", "The remaining notes are on the crystal's structure and ground state.", "The crystal's relaxation began in space group P2_1/c with 20 atoms in the primitive cell, and didn't keep that symmetry.", "Against the structure on which the magnetic orders were first compared, the lowest one's relaxation strains the crystal by up to 3.2% and shifts atoms by up to 0.52 Å."]}, "run_times": {"this_property": ["Our DFT code, r²SCAN+U+rVV10 single point with density of states (80 atoms, 36 k-points, 120-point k-mesh for the density of states, spin-polarised): 48 min on 32 vCPUs (Intel Xeon)."]}}